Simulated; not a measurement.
{"formula": "CuAu2PS4", "space_group": "P1", "property": "band gap under pressure", "method": {"name": "r²SCAN, from cells of slightly less and more volume with the shape and atoms relaxed, at 0 K", "program": "dft", "known_error": "In our tests of r²SCAN on nine mostly stiff crystals without moments, the gap's dE/d ln V was on average 1.0 eV from the measured one and its dE/dP 7 meV per GPa, though a soft crystal's error per GPa can be many times that."}, "notes": ["The slopes leave out spin–orbit coupling, which can change them.", "The remaining notes are on the crystal's structure and ground state.", "r²SCAN puts Cu's and Ag's filled d levels too high, so such a compound's gap is typically 0.6 to 1.1 eV too narrow, and can close.", "With spin–orbit coupling a gap in r²SCAN is usually too narrow, so it needn't be nearer the real one than the gap without."], "values": {"gap_slope_with_pressure_meV_per_GPa": -141, "gap_slope_with_log_volume_eV": 4.13, "least_direct_gap_slope_with_log_volume_eV": 2.67, "hydrostatic_bulk_modulus_GPa": 29.2}, "structure": {"cell": {"a": 5.914, "b": 5.968, "c": 6.129, "alpha": 118.1, "beta": 116.71, "gamma": 90.58}, "sites": [["Cu", "1a", 0, 0, 0], ["Au", "1a", 0.4802, 0.6387, 0.9466], ["Au", "1a", 0.4966, 0.7229, 0.4809], ["P", "1a", 0.7648, 0.2374, 0.4895], ["S", "1a", 0.0365, 0.5904, 0.6863], ["S", "1a", 0.4127, 0.2654, 0.2027], ["S", "1a", 0.697, 0.1824, 0.7728], ["S", "1a", 0.9074, 0.936, 0.291]], "relaxed_in": "r²SCAN", "starting_structure": "a calculated one from the Alexandria database"}, "ground_state": {"method": "r²SCAN", "program": "dft", "energy_above_hull_meV_per_atom": 57, "band_gap_eV": 1.3, "band_gap_with_spin_orbit_eV": 1.18, "magnetic_order": "none"}, "notes_on_the_results": {"notes": ["With 2% less and more volume (steps of 0.02 in ln V), and the shape and atoms relaxed, the pressure changes by +0.63 and −0.54 GPa, which is a bulk modulus of 29.2 GPa. Each 1% of volume changes a by 0.34%, b by 0.30% and c by 0.34%, and the angles too.", "The r²SCAN gap changes by −79 meV when squeezed and by +86 meV when stretched, so dE/d ln V is 4.13 eV and dE/dP is −141.1 meV per GPa.", "The least direct gap changes by −52 meV when squeezed and by +55 meV when stretched, so its dE/d ln V is 2.67 eV and its dE/dP is −91.5 meV per GPa."]}, "run_times": {"this_property": ["r²SCAN relaxation in a fixed cell, 9 runs (8 atoms, 252 k-points): from 10 s (3 steps) to 39 s (6 steps) on 16 vCPUs, summing to 3.8 min.", "r²SCAN single point with band energies, 3 runs (8 atoms, 4×4×4 k-mesh, bands at 120 k-points): 20 to 35 s each on 4 vCPUs, summing to 89 s.", "Together these used 67 vCPU-minutes."]}}